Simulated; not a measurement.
{"formula": "La5RuAg2", "space_group": "Pbam", "property": "electric field gradients and quadrupole couplings", "method": {"name": "r²SCAN", "program": "dft", "known_error": "In our tests on 74 crystals, 83 quadrupole couplings of various elements lay typically 10% from the measured ones, and within 25% four times in five, though small ones can be far off."}, "notes": ["The gradients are for atoms at rest. Vzz is the tensor's principal value of largest size. A coupling is the size of eQVzz/h, for the isotope's tabulated quadrupole moment Q (Stone, IAEA, INDC(NDS)-0833, 2021). A site's number counts its element's sites in the structure's order."], "caution": "Some of these results are doubtful; see the notes after them.", "values": {"sites": {"La1": {"Vzz_1e21_V_per_m2": -8.93, "asymmetry": 0.99, "isotope": "139La", "quadrupole_coupling_size_MHz": 44.5, "highest_NQR_line_MHz": 8.53}, "La2": {"Vzz_1e21_V_per_m2": 12.2, "asymmetry": 0.23, "Vzz_axis": "towards a neighbouring Ru", "isotope": "139La", "quadrupole_coupling_size_MHz": 60.8, "highest_NQR_line_MHz": 13.0}, "La3": {"Vzz_1e21_V_per_m2": 5.53, "asymmetry": 0.24, "Vzz_axis": "at 59° to its shortest bond (to Ru)", "isotope": "139La", "quadrupole_coupling_size_MHz": 27.6, "highest_NQR_line_MHz": 5.87}, "Ru": {"Vzz_1e21_V_per_m2": 17.4, "asymmetry": 0.24, "isotope": "101Ru", "quadrupole_coupling_size_MHz": 194, "highest_NQR_line_MHz": 57.5}, "Ag": {"Vzz_1e21_V_per_m2": 4.88, "asymmetry": 0.92}}}, "structure": {"cell": {"a": 8.089, "b": 12.004, "c": 4.922}, "sites": [["La", "2a", 0, 0, 0], ["La", "4g", 0.1429, 0.3033, 0], ["La", "4h", 0.1857, 0.5769, 0.5], ["Ru", "2c", 0, 0.5, 0], ["Ag", "4h", 0.0785, 0.8372, 0.5]], "relaxed_in": "r²SCAN", "starting_structure": "a calculated one from the Alexandria database"}, "ground_state": {"method": "r²SCAN", "program": "dft", "energy_above_hull_meV_per_atom": 9, "magnetic_order": "none"}, "notes_on_the_results": {"notes": ["At Ru and Ag, a coarser mesh of k-points may change the gradient by up to a quarter, or by 0.04 × 10²¹ V/m² where it is small.", "Where the asymmetry is near 1, Vzz's sign and axis say little."]}, "run_times": {"this_property": ["r²SCAN single point with electric field gradients, 2 runs (16 atoms): 22 s (192 k-points) and 32 s (384 k-points) on 16 vCPUs (AMD EPYC)."]}}